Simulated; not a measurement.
{"formula": "BaH4I2O10·2H2O", "space_group": "C2/c", "property": "effective masses", "method": {"name": "r²SCAN without spin–orbit coupling or phonons, as the bare bands' conductivity masses, averaged over each edge's carriers at 300 K", "program": "The DFT code and BoltzTraP2 26.3.1", "known_error": "We have no test on bands as narrow as its holes', whose masses depend strongly on the functional, and whose real carriers often hop as small polarons, while in our tests the electrons' masses of 12 semiconductors were 8% off HSE06's."}, "notes": ["A carrier's mass is the harmonic mean over directions.", "The distance to the next band is the least at one k-point, among the states within 0.1 eV of the edge.", "A density-of-states mass gives the effective density of states at 300 K, and can lie under the conductivity mass where a band isn't parabolic.", "Values are capped at 50 mₑ. A heavier mass is only rough, and the interpolation's noise can make it far too light.", "The remaining notes are on the crystal's structure and ground state.", "The gap in r²SCAN is typically 20 to 30% too narrow, by our tests."], "structure": {"cell": {"a": 12.757, "b": 7.978, "c": 9.471, "beta": 94.37}, "sites": [["Ba", "4e", 0, 0.063, 0.25], ["H", "8f", 0.0075, 0.284, 0.9641], ["H", "8f", 0.1181, 0.1995, 0.9959], ["H", "8f", 0.1241, 0.502, 0.6042], ["H", "8f", 0.1985, 0.2544, 0.7822], ["I", "8f", 0.2141, 0.3959, 0.3965], ["O", "8f", 0.044, 0.1767, 0.9721], ["O", "8f", 0.1025, 0.44, 0.515], ["O", "8f", 0.1192, 0.3761, 0.2473], ["O", "8f", 0.171, 0.1666, 0.7135], ["O", "8f", 0.1915, 0.1511, 0.4328], ["O", "8f", 0.244, 0.1106, 0.1047]], "relaxed_in": "r²SCAN", "starting_structure": "a calculated one from the Materials Project"}, "values": {"electron_mass_mₑ": 0.76, "electron_masses_by_direction_mₑ": {"at 9° from the normal to the ab plane": 0.64, "along b": 0.77, "at 9° from a": 0.95}, "electron_density_of_states_mass_mₑ": 0.74, "effective_density_of_conduction_states_at_300_K_per_cm3": 1.6e+19, "conduction_bottom_at": "Γ", "distance_to_the_next_conduction_band_eV": 0.7, "hole_mass_mₑ": 22, "hole_masses_by_direction_mₑ": {"at 3° from a": 13, "along b": 26, "at 3° from the normal to the ab plane": "over 50"}, "hole_density_of_states_mass_mₑ": 17, "effective_density_of_valence_states_at_300_K_per_cm3": 1.8e+21, "valence_top_at": "Γ", "distance_to_the_next_valence_band_eV": 0.0}, "ground_state": {"method": "r²SCAN", "program": "dft", "energy_above_hull_meV_per_atom": 48, "magnetic_order": "none"}, "notes_on_the_results": {"notes": ["Holes, whose edge lies at Γ: 12.6 mₑ at 3° from a, 26.4 along b and 52 at 3° from the normal to the ab plane, with a harmonic mean of 22.0. Their density-of-states mass, with all bands and valleys, is 17.5 mₑ. At the edge's own wavevector, the next band lies 0.04 eV lower. Among the states within 0.1 eV of the edge, that vertical distance falls to zero."]}, "run_times": {"this_property": ["r²SCAN single point with band energies, 5 runs (46 atoms, 18 k-points): from 20 s (bands at 42 k-points) to 83 s (bands at 320 k-points) on 16 vCPUs (AMD EPYC), summing to 4.0 min.", "r²SCAN single point with band energies (46 atoms, 18 k-points, bands at 1 k-point): 19 s on 4 vCPUs (AMD EPYC).", "BoltzTraP2, band interpolation and Boltzmann transport (46 atoms, 11 bands, 352 irreducible k-points): 4 s on 4 vCPUs (AMD EPYC).", "Together these used 65 vCPU-minutes."]}}